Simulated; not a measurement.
{"formula": "Ba3Cd2As4", "space_group": "C2/m", "property": "orbital make-up of the electronic states", "method": {"name": "r²SCAN+rVV10, with Löwdin's projections of the states", "program": "our DFT code", "known_error": "In our tests on 61 crystals, our DFT code and VASP agreed within 0.05 eV on a centre and 1 point on a share nine times in ten, but another choice of orbitals often changes a share by 10 to 60% of itself, and typically moves a centre by 0.1 eV, or by 0.3 for an early metal's d and 0.7 for a metal's p."}, "notes": ["Our DFT code projects the states on free atoms' orbitals, made orthogonal by Löwdin's method, and our own script averages over energy, so counts and shares are approximate.", "A shell's centre is the mean energy of the middle 80% of its filled states, over all its element's atoms, and its marks are the means around their 10% and 90% points. Its count includes its share of the bonds, so a formally empty shell has one too.", "In our tests against measurement (in arXiv:1505.05245 and arXiv:2007.11150), r²SCAN put the d states of Zn and Cd 1.6 to 3.2 eV too high.", "Energies are from the Fermi level, and states are counted down to −17 eV. A shell may have gaps between its marks, so its centre is a mean and needn't be a level. Weight in a distant band can pull a mark far out, and the centre too.", "Densities of states are of both spins, and are converged to about 5%, except beside narrow peaks and in dips. Those at the Fermi level are averaged over about 0.1 eV, so beside a steep edge they take in its tail.", "The rest of the states lies in shells that aren't named, such as most elements' outer s, or in no orbital, as between the atoms. Most metals' empty p shells aren't projected on, so their neighbours' counts and shares take in part of that weight.", "The empty d shell of Ba is projected on for the shares, and not for the counts.", "The d shell of Ba is wide enough to take in part of the neighbours' states, so its weight at the Fermi level can be too high.", "These states are calculated without spin–orbit coupling, which would split Ba 5p."], "caution": "The crystal's structure or ground state is in some doubt; see the notes after the results.", "structure": {"cell": {"a": 17.075, "b": 4.6, "c": 7.29, "beta": 112.24}, "sites": [["Ba", "2a", 0, 0, 0], ["Ba", "4i", 0.1425, 0, 0.5782], ["Cd", "4i", 0.3313, 0, 0.0292], ["As", "4i", 0.2073, 0, 0.1907], ["As", "4i", 0.4946, 0, 0.3256]], "relaxed_in": "r²SCAN+rVV10", "starting_structure": "a measured one from the Crystallography Open Database"}, "values": {"filled_shells": {"Ba 5p": {"electrons_per_atom": 6.0, "centre_eV": -13.55, "lower_mark_eV": -13.9, "upper_mark_eV": -12.8}, "Cd 4d": {"electrons_per_atom": 10.0, "centre_eV": -8.89, "lower_mark_eV": -9.5, "upper_mark_eV": -8.4}, "As 4s": {"electrons_per_atom": 1.8, "centre_eV": -10.24, "lower_mark_eV": -12.3, "upper_mark_eV": -7.3}, "As 4p": {"electrons_per_atom": 4.6, "centre_eV": -2.13, "lower_mark_eV": -5.1, "upper_mark_eV": -0.8}}, "states_at_the_fermi_level_per_eV_per_atom": 0.084, "mean_states_per_eV_per_atom_in_ranges_from_the_fermi_level": {"−1.5 to 0 eV": 0.51, "−0.3 to 0 eV": 0.087, "0 to 0.3 eV": 0.067, "0 to 1.5 eV": 0.16}, "shares_at_the_fermi_level_percent": {"As 4p": 57, "Ba 5d": 31, "As 4s": 4, "Cd 4d": 1, "the rest": 7}, "states_at_the_fermi_level_per_eV_per_atom_of_its_element": {"Ba 5d": 0.079, "Cd 4d": 0.003, "As 4s": 0.008, "As 4p": 0.11}}, "ground_state": {"method": "r²SCAN+rVV10", "program": "our DFT code", "energy_above_hull_meV_per_atom": 0, "magnetic_order": "none"}, "notes_on_the_results": {"notes": ["Within 1.5 eV of the Fermi level the density of states, per eV and atom and averaged over about 0.1 eV, is highest (1.09) at −0.90 eV. It stays above half of that from −1.23 to −0.63 eV. Within 1.5 eV of the Fermi level it is lowest (0.063) at +0.25 eV.", "The remaining notes are on the crystal's structure and ground state.", "The ground state's bands, in r²SCAN+rVV10, touch or overlap only slightly, and that functional can close a real gap."]}, "run_times": {"this_property": ["Our DFT code, r²SCAN+rVV10 single point with density of states, 2 runs (9 atoms, 245 k-points, 2,250-point k-mesh for the density of states): 62 to 64 s each on 16 vCPUs (AMD EPYC).", "Of these, the runs added for the analysis of the shells (methods run: r²SCAN+rVV10) used 17 vCPU-minutes.", "Of these, the runs added for the analysis of the Fermi level (methods run: r²SCAN+rVV10) used 17 vCPU-minutes.", "A calculation may also rest on runs that weren't added for it."]}}